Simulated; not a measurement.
{"material": "PdSn₃ with Fe on 4 of 8 Pd sites", "family": "alloyed compounds of solder joints and wire bonds", "design": {"compound": "PdSn3", "pad_additive": "Fe", "pad_percent": 50, "solder_additive": "none", "solder_percent": 10}, "formula": "PdFeSn6", "started_from": "a measured structure of the plain compound (Solid State Sciences 6, 147, 2004; Crystallography Open Database 1536193)", "space_group_of_that_start": "Cmce", "method": "r²SCAN, at 0 K, with the cell and atoms relaxed and without spin–orbit coupling", "check_against_measurements": {"summary": "For plain compounds the change of volume passed its check against diffraction, where differences between two missed by 1.6 percentage points (root mean square, 106 crystals), or 2.1 for those of Fe and Co (19). So did an additive's effect on it in alloys without Fe or Co, missing by 0.8 in 10 series. The heat was compared with calorimetry on 52 crystals, and on 11 additions, whose effects it missed by 3.7 kJ for each mole of atoms, against a bar of 2.5, and the energy above rivals is unchecked.", "properties": {"change of volume": {"bar": "missed, with an error in an additive's effect of 1.01 percentage points in alloys with Fe or Co, the only ones that missed, against a bar of 1 and 1.7 for predicting no change", "least_change_taken_as_resolved": "2.2 percentage points"}, "heat of reaction": {"bar": "missed, with an error in a change of 11 kJ for each mole of atoms, against a bar of 8 and 27 for predicting no change", "least_change_taken_as_resolved": "11.1 kJ/mol of atoms"}}}, "warnings": "The compound is in the lowest of the ordered structures that were tried, which isn't always the one that is known, and it may form only when hot or under pressure. Most measured compounds of Cu, Ni, Fe and Co give out more heat than is calculated, so a positive heat needn't mean that one doesn't form. The rivals are the elements and a list of binary compounds, calculated in the same way, with no solid solutions or ternary compounds. Phonons aren't tested.", "volume_change_on_forming_from_the_solid_elements_percent": -7.1, "heat_of_formation_kJ_per_mole_of_atoms": -10.72, "energy_above_its_rivals_kJ_per_mole_of_atoms": 4.45, "rivals_lowest_mixture_by_shares_of_the_atoms": {"Fe": 0.125, "Sn": 0.5, "PdSn2": 0.375}, "largest_move_of_an_atom_on_relaxing_angstrom": 0.21, "largest_strain_of_the_cells_shape_percent": 0.9, "passes_the_test_of_stability": true, "test_of_stability": "On relaxing, no atom moves by over 0.6 Å and the cell's shape strains by at most 12%. The crystal also lies at most 5 kJ for each mole of atoms above its rivals, or, if the compound without additives already lies above its own rivals, at most 5 kJ more than that.", "volume_cubic_angstrom_per_atom": 22.304, "density_g_per_cm3": 8.139, "structure_before_relaxing": {"cell_angstrom": [[3.1938, -8.4801, 0.0], [3.1938, 8.4801, 0.0], [0.0, 0.0, 6.4173]], "symbols": ["Fe", "Fe", "Pd", "Pd", "Sn", "Sn", "Sn", "Sn", "Sn", "Sn", "Sn", "Sn", "Sn", "Sn", "Sn", "Sn"], "fractional_positions": [[0.9146, 0.0854, 0.0], [0.0854, 0.9146, 0.0], [0.5854, 0.4146, 0.5], [0.4146, 0.5854, 0.5], [0.1601, 0.1601, 0.6609], [0.8399, 0.8399, 0.3391], [0.3399, 0.3399, 0.1609], [0.6601, 0.6601, 0.8391], [0.0018, 0.339, 0.3307], [0.9982, 0.661, 0.6693], [0.4982, 0.161, 0.8307], [0.5018, 0.839, 0.1693], [0.661, 0.9982, 0.6693], [0.339, 0.0018, 0.3307], [0.839, 0.5018, 0.1693], [0.161, 0.4982, 0.8307]]}, "structure_after_relaxing": {"cell_angstrom": [[3.2389, -8.4792, -0.0019], [3.2389, 8.4792, -0.0019], [-0.0038, 0.0, 6.497]], "symbols": ["Fe", "Fe", "Pd", "Pd", "Sn", "Sn", "Sn", "Sn", "Sn", "Sn", "Sn", "Sn", "Sn", "Sn", "Sn", "Sn"], "fractional_positions": [[0.92692, 0.07308, -0.0], [0.07308, 0.92692, 0.0], [0.58567, 0.41433, 0.5], [0.41433, 0.58567, 0.5], [0.1574, 0.1574, 0.66061], [0.8426, 0.8426, 0.33939], [0.33991, 0.33991, 0.15757], [0.66009, 0.66009, 0.84243], [-0.00188, 0.33089, 0.31789], [1.00188, 0.66911, 0.68211], [0.48403, 0.15265, 0.83354], [0.51597, 0.84735, 0.16646], [0.66911, 1.00188, 0.68211], [0.33089, -0.00188, 0.31789], [0.84735, 0.51597, 0.16646], [0.15265, 0.48403, 0.83354]]}, "additives_sites": "One ordered arrangement, the lowest that the learned potential PET-MAD found on relaxing candidates. It also gave the starting volume.", "moments_from_a_parallel_start_bohr_magnetons": [2.33, 2.33, -0.01, -0.01, -0.04, -0.04, -0.04, -0.04, -0.03, -0.03, -0.03, -0.03, -0.03, -0.03, -0.03, -0.03], "unused_percentage": "Where the design's additive is \"none\", nothing is added, and the percentage beside it has no effect.", "run_times": ["search of arrangements with the learned potential PET-MAD (32 atoms): 89 s on 16 vCPUs (AMD EPYC).", "r²SCAN relaxation of the cell, 4 runs (16 atoms): 486 to 1,390 s each on 16 vCPUs (AMD EPYC, Intel Xeon)."]}